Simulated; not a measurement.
{"material": "amorphous Si₅₁Al₄₉ oxynitride with 6% N", "family": "silicate glasses and oxynitrides", "design": {"base": "Si", "second": "Al", "second_percent": 49, "third": null, "third_percent": 0, "fourth": null, "fourth_percent": 0, "nitrogen": 6}, "nominal_atomic_percent": {"Al": 18.12, "N": 3.78, "O": 59.24, "Si": 18.86}, "method": "One cell of this glass, which learned potentials quenched from the melt and DFT then relaxed. One cell's values scatter about the glass's. Springs kept the hot anions from pairing. So fast a quench leaves more disorder than a real glass has, and the composition may really crystallise or unmix. VASP then calculated the cells in r²SCAN+rVV10 at one k-point, without spin. A cell counts as relaxed if no force is over 0.15 eV/Å. A learned potential proposes how the ions follow a strain or a field, and directions in which it slides are pinned. That can leave one cell's modulus a fifth too high. The moduli are Voigt's averages, an upper bound. Neighbours are counted within 1.32 times the cation's usual distance to its three nearest anions, and their means are over the cations. The mean bond length averages each kind of bond's median. The formation energy is from the elements' crystals and molecules, whose runs had their own cutoff and k-meshes, with no correction. The electrons' responses are plain r²SCAN's. The spectrum is of independent electrons on a finer mesh, with the empty bands raised by HSE06's shift. Tauc's line is fitted where α is 30,000 to 200,000 per cm, and no gap is given where it ends well below the cells' lowest transitions. The index is at 633 nm, from ε∞ in a finite field, with that spectrum's dispersion.", "check_against_measurements": {"summary": "Against measurements on dense films and bulk glasses of oxides and oxynitrides, this method's mean error, and its root-mean-square error in a change, were: density 1% low and 5% (45 cases); Young's modulus 18% low and 21% (29 cases); index 1% high and 3% (34 cases); dielectric constant κ 3% low and 37% (76 cases); Tauc gap 13% low and 23% (31 cases, and 1 with no value). Over amorphous materials of all sorts, they were 1% high and 2% for 50 bond lengths, and 1% high and 13% for 53 coordination numbers. No formation energy or thermal conductivity was compared.", "properties": {"density": {"bar": "met", "least_change_taken_as_resolved": "12%"}, "Young's modulus": {"bar": "missed, with an error in a change of 21% (23% among films), against a bar of 11% and 64% for predicting no change", "least_change_taken_as_resolved": "26%"}, "refractive index": {"bar": "missed, with an error in a change of 4.1% among films, against a bar of 3.5% and 19% for predicting no change", "least_change_taken_as_resolved": "7%"}, "dielectric constant κ": {"bar": "missed, with an error in a change of 37% (45% among films), against a bar of 15% and 90% for predicting no change", "least_change_taken_as_resolved": "45%"}, "Tauc gap": {"bar": "missed, with an error in a change of 23%, against a bar of 9% and 39% for predicting no change", "least_change_taken_as_resolved": "26%"}, "mean bond length": {"bar": "missed, with an error in a change of 2.7% among films, against a bar of 2% and 22% for predicting no change", "least_change_taken_as_resolved": "4%"}, "mean coordination number": {"bar": "missed, with an error in a change of 13% (15% among films), against a bar of 10% and 69% for predicting no change", "least_change_taken_as_resolved": "17%"}}}, "atoms_in_the_cell": {"Al": 18, "N": 4, "O": 59, "Si": 19}, "density_g_per_cm3": 2.781, "youngs_modulus_gpa": 110.825, "mean_coordination": 4.135, "mean_bond_length_angstrom": 1.718, "formation_energy_ev_per_atom": -2.912, "bulk_modulus_gpa": 70.052, "shear_modulus_gpa": 44.82, "failures": [], "structure_from_the_learned_potential": {"cubic_cell_side_angstrom": 10.672, "positions_angstrom": {"Al": [[1.03, 1.814, 4.213], [0.814, 5.447, 10.273], [2.542, 8.769, 6.008], [9.218, 6.456, 8.853], [5.387, 8.506, 4.808], [8.329, 3.219, 0.959], [1.741, 6.502, 2.557], [0.195, 1.753, 6.878], [3.717, 7.282, 0.081], [7.34, 4.346, 8.162], [4.662, 0.034, 7.029], [1.93, 2.502, 1.925], [1.648, 6.075, 7.473], [4.129, 0.743, 3.833], [3.63, 9.087, 2.085], [5.378, 9.967, 9.951], [3.444, 5.678, 5.509], [9.681, 5.973, 1.482]], "N": [[3.292, 3.766, 1.682], [3.723, 3.795, 4.868], [5.904, 7.807, 3.112], [4.928, 8.84, 0.725]], "O": [[1.506, 9.899, 9.905], [8.31, 0.072, 8.752], [7.805, 0.65, 4.182], [2.639, 5.749, 10.432], [6.135, 0.849, 9.983], [5.261, 5.019, 2.942], [5.723, 4.44, 7.554], [3.155, 7.967, 9.254], [1.142, 3.779, 9.837], [2.827, 5.667, 3.66], [6.484, 8.873, 9.139], [3.272, 5.205, 7.442], [0.5, 6.486, 8.753], [5.505, 1.559, 3.252], [4.927, 5.807, 0.175], [0.73, 4.93, 6.576], [8.845, 5.218, 7.47], [6.964, 8.39, 5.639], [6.962, 4.18, 0.437], [3.978, 1.034, 5.607], [0.542, 2.806, 2.915], [9.549, 4.678, 4.831], [1.248, 1.521, 0.488], [9.584, 2.657, 10.591], [9.49, 7.637, 1.799], [7.592, 9.398, 1.416], [10.402, 1.027, 5.148], [7.05, 6.914, 0.913], [3.713, 2.658, 7.424], [4.32, 9.174, 6.13], [4.005, 10.337, 8.738], [4.94, 6.612, 5.076], [0.467, 1.534, 8.57], [8.865, 10.04, 6.203], [1.67, 2.211, 5.865], [1.375, 9.256, 4.837], [8.843, 4.592, 2.263], [9.611, 5.649, 10.411], [2.591, 1.476, 3.333], [10.287, 10.112, 1.061], [7.438, 3.202, 4.09], [2.385, 7.023, 6.141], [9.742, 9.569, 3.761], [4.137, 3.69, 9.639], [9.656, 2.938, 6.754], [7.546, 2.693, 8.605], [7.406, 5.808, 4.163], [2.892, 7.52, 1.685], [8.58, 8.032, 7.815], [9.028, 8.512, 10.086], [7.297, 5.86, 9.215], [0.745, 5.629, 1.423], [2.29, 10.143, 1.693], [0.566, 7.183, 3.555], [1.932, 9.555, 7.413], [4.224, 9.679, 3.641], [6.179, 0.735, 7.349], [7.786, 1.891, 1.875], [9.731, 7.713, 5.54]], "Si": [[9.125, 8.957, 1.02], [9.898, 4.465, 6.393], [7.034, 1.176, 8.671], [5.921, 6.259, 3.758], [7.086, 1.814, 3.29], [2.603, 9.415, 8.841], [3.693, 4.578, 0.219], [6.611, 5.659, 0.017], [8.033, 9.171, 8.963], [9.146, 0.034, 4.758], [8.445, 8.462, 6.194], [4.271, 4.042, 8.055], [8.312, 4.516, 3.838], [3.794, 4.368, 3.239], [3.301, 2.533, 5.878], [6.382, 8.28, 1.576], [1.138, 10.498, 0.663], [0.324, 2.407, 9.917], [0.064, 8.406, 4.406]]}}, "structure_relaxed_by_dft": {"cubic_cell_side_angstrom": 10.644, "positions_angstrom": {"Al": [[1.013, 1.84, 4.191], [0.807, 5.431, 10.239], [2.537, 8.756, 5.987], [9.196, 6.451, 8.828], [5.372, 8.486, 4.807], [8.309, 3.206, 0.948], [1.741, 6.466, 2.553], [0.198, 1.722, 6.848], [3.7, 7.264, 0.066], [7.332, 4.347, 8.131], [4.646, 0.047, 7.017], [1.918, 2.503, 1.904], [1.656, 6.063, 7.463], [4.098, 0.732, 3.819], [3.61, 9.054, 2.084], [5.354, 9.953, 9.928], [3.438, 5.662, 5.502], [9.654, 5.95, 1.48]], "N": [[3.285, 3.756, 1.68], [3.738, 3.788, 4.868], [5.897, 7.799, 3.112], [4.904, 8.825, 0.721]], "O": [[1.483, 9.849, 9.885], [8.302, 0.084, 8.742], [7.767, 0.636, 4.181], [2.63, 5.732, 10.389], [6.117, 0.86, 9.968], [5.257, 5.017, 2.92], [5.718, 4.417, 7.512], [3.143, 7.945, 9.205], [1.15, 3.765, 9.81], [2.821, 5.649, 3.663], [6.464, 8.866, 9.116], [3.27, 5.188, 7.421], [0.499, 6.479, 8.732], [5.48, 1.537, 3.233], [4.913, 5.801, 0.168], [0.749, 4.908, 6.567], [8.834, 5.209, 7.447], [6.947, 8.381, 5.634], [6.941, 4.171, 0.441], [3.963, 1.022, 5.589], [0.523, 2.819, 2.881], [9.539, 4.653, 4.815], [1.249, 1.513, 0.476], [9.56, 2.64, 10.552], [9.454, 7.61, 1.807], [7.564, 9.392, 1.421], [10.372, 1.028, 5.114], [7.028, 6.91, 0.908], [3.701, 2.636, 7.413], [4.309, 9.155, 6.132], [3.982, 10.327, 8.721], [4.931, 6.597, 5.068], [0.481, 1.507, 8.539], [8.864, 10.014, 6.201], [1.664, 2.208, 5.842], [1.371, 9.234, 4.81], [8.815, 4.569, 2.251], [9.579, 5.628, 10.382], [2.577, 1.491, 3.323], [10.252, 10.095, 1.074], [7.406, 3.19, 4.086], [2.382, 7.015, 6.133], [9.696, 9.526, 3.75], [4.144, 3.679, 9.616], [9.639, 2.918, 6.741], [7.537, 2.701, 8.592], [7.399, 5.797, 4.158], [2.883, 7.487, 1.678], [8.563, 8.009, 7.806], [9.004, 8.486, 10.073], [7.276, 5.853, 9.183], [0.743, 5.607, 1.411], [2.282, 10.117, 1.696], [0.565, 7.149, 3.547], [1.912, 9.56, 7.379], [4.197, 9.64, 3.643], [6.172, 0.736, 7.33], [7.775, 1.88, 1.871], [9.711, 7.679, 5.537]], "Si": [[9.094, 8.938, 1.034], [9.888, 4.446, 6.379], [7.022, 1.186, 8.655], [5.915, 6.252, 3.749], [7.061, 1.801, 3.282], [2.583, 9.399, 8.809], [3.687, 4.566, 0.22], [6.596, 5.652, 0.015], [8.019, 9.154, 8.948], [9.117, 0.029, 4.746], [8.427, 8.437, 6.188], [4.27, 4.023, 8.03], [8.294, 4.498, 3.829], [3.798, 4.353, 3.236], [3.295, 2.524, 5.863], [6.354, 8.273, 1.573], [1.128, 10.469, 0.666], [0.329, 2.39, 9.877], [0.06, 8.372, 4.392]]}}, "run_times": ["melt and quench on the learned potential PET-MAD-S 1.6 (with VASP's single points, to correct its pressure), 6 runs (100 to 103 atoms): 3,030 to 8,190 s each on 4 vCPUs (AMD EPYC, Intel Xeon).", "r²SCAN+rVV10 relaxation in VASP, 6 runs (100 to 103 atoms): 224 to 341 s each on 16 vCPUs (AMD EPYC, Intel Xeon).", "r²SCAN response to a field in VASP, 4 runs (100 to 103 atoms): 756 to 1,686 s each on 16 vCPUs (AMD EPYC, Intel Xeon).", "r²SCAN+rVV10 force constants in VASP, 4 runs (100 to 103 atoms): 463 to 597 s each on 16 vCPUs (AMD EPYC, Intel Xeon).", "r²SCAN+rVV10 elastic constants in VASP, 6 runs (100 to 103 atoms): 526 to 1,036 s each on 16 vCPUs (AMD EPYC, Intel Xeon).", "HSE06 levels in VASP, 4 runs (100 to 103 atoms): 112 to 149 s each on 16 vCPUs (AMD EPYC, Intel Xeon).", "r²SCAN optical spectrum in VASP, 4 runs (100 to 103 atoms): 409 to 705 s each on 16 vCPUs (AMD EPYC, Intel Xeon).", "r²SCAN response to a field in VASP (again, by damped steps, as the Born charges had missed their sum rule) (100 atoms): 1,540 s on 16 vCPUs (Intel Xeon)."]}